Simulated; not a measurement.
{"formula": "MoS2", "space_group": "R3m", "property": "a dopant's or impurity's charge states, levels and formation energy", "of": {"defect": "V on Mo's site"}, "series": ["Guests on Mo's site in MoS2 (R3m)", "V on Mo's site in different crystals"], "results": {"r²SCAN+rVV10": {"method": {"name": "r²SCAN+rVV10 supercell at one k-point, searched from several starting structures in PBEsol, corrected for its size, and set against HSE06's band edges, with the energies of the states that are stable or nearly so from a larger supercell of 96 atoms at four k-points", "program": "VASP 6.6.1 for the supercells and the alignment of the band edges, and our DFT code for the host's permittivities, gap in HSE06 and competing phases, with our own scripts for the search, the relaxations and the size correction", "known_error": "As it's run here, against 45 measured levels of 3d metals on a site (19 in Si or Ge), this method was 0.21 eV off on average, or 17% of the gap (101% at worst), and mostly too high, where guessing mid-gap is 24% off. Any that it didn't find in the gap (8) count as at its edge. That missed our pass mark, since it often mistook the change from one guest to another. As it's run here, 30 levels of 3d metals were 0.19 eV from measured ones on average, or 22% of their mean depth, and mostly too high. Any that it didn't find in the gap (1) count as at its edge. The tests of the method as it's run here weren't blind: the calculation, and our rules for which values count, were refined after results on those cases had been seen, though nothing was fitted to them. With earlier builds and no larger supercell, a blind test passed our mark on 28 levels of Ti to Cu, nearly all in tetrahedral semiconductors, whose depths were 0.18 eV from measured ones on average (21% of the mean depth), though both in gaps of over 3.5 eV were 0.8 eV too high. Formation energies were checked only for 8 interstitial 3d metals in Si, and were 0.43 eV (16%) from measured ones on average, and mostly too low.", "formation_energies": "They are VASP's, all lowered by 0.04 eV, which is our DFT code's difference from it on single points at a charge of −1, each with its own elements. That is because VASP's PAW files here are lighter."}, "values": {"host_band_gap_in_HSE06_eV": 1.43, "stable_charges": [0, -1], "transition_levels": [{"charges": "0/-1", "rests_on": "a hydrogen-like model with r²SCAN's band mass", "above_valence_band_eV": 0.08, "below_conduction_band_eV": 1.34, "kind": "shallow acceptor"}], "formation_energy_with_fermi_level_at_valence_band_top_eV": {"0": 0.29, "-1": 0.37}, "formation_energy_with_fermi_level_in_mid_gap_eV": -0.34, "growth_for_these_energies": {"favours_the_defect": "most", "chemical_potentials_from_elements_at_0_K_eV": {"V": -3.09, "Mo": -2.86}, "in_equilibrium_with": ["solid VS₄ from the Materials Project", "solid V₅S₈ from the Materials Project"]}}, "bader_charges": {"method": "Bader's partition of r²SCAN+rVV10's density in our DFT code, on VASP's structures and spins, in units of e. They are usually much smaller than formal charges.", "by_the_cell's_charge": {"−1": {"guest": 1.46, "atom_that_it_replaces": 1.33, "nearest_neighbours": [{"element": "S", "count": 6, "mean_charge": -0.72, "in_the_perfect_crystal": -0.66}]}}}, "second_code": {"method": "Our DFT code repeated the stable states in r²SCAN+rVV10 as single points on VASP's structures and spins, with its own PAW files and its own energies of the elements. It then searched each for a lower electronic state, with the spin free and the atoms held. The structures, the band edges, any change in a larger supercell and any hydrogen-like estimate are taken from the first calculation, so those aren't checked.", "formation_energy_from_the_elements_in_mid_gap": {"VASP_eV": -0.53, "dft_eV": -0.57, "difference_as_percent": -7.8}, "search_by_charge": {"−1": "It found no state more than 0.05 eV lower."}}}, "HSE06": {"method": {"name": "HSE06 supercell at one k-point, with the atoms relaxed from where r²SCAN+rVV10 left them after a search in PBEsol, and corrected for its size, with r²SCAN+rVV10's changes of energy in a larger supercell of 96 atoms at four k-points", "program": "Our DFT code, after the semilocal runs in VASP 6.6.1, with our own scripts for the search, the relaxations and the size correction", "known_error": "As it's run here, against 45 measured levels of 3d metals on a site (19 in Si or Ge), this method was 0.18 eV off on average, or 16% of the gap (101% at worst), where guessing mid-gap is 24% off. Any that it didn't find in the gap (7) count as at its edge. That missed our pass mark, since it often mistook the change from one guest to another. As it's run here, 30 levels of 3d metals were 0.18 eV from measured ones on average, or 21% of their mean depth. Any that it didn't find in the gap (5) count as at its edge. The tests of the method as it's run here weren't blind: the calculation, and our rules for which values count, were refined after results on those cases had been seen, though nothing was fitted to them."}, "values": {"host_band_gap_eV": 1.3, "stable_charges": [0, -1], "transition_levels": [{"charges": "0/-1", "rests_on": "a hydrogen-like model with r²SCAN's band mass", "above_valence_band_eV": 0.08, "below_conduction_band_eV": 1.21, "kind": "shallow acceptor"}]}}, "DD-RSH-CAM": {"method": {"name": "DD-RSH-CAM supercell at one k-point, with the atoms relaxed from where r²SCAN+rVV10 left them after a search in PBEsol, and corrected for its size, with r²SCAN+rVV10's changes of energy in a larger supercell of 96 atoms at four k-points", "program": "Our DFT code, after the semilocal runs in VASP 6.6.1, with our own scripts for the search, the relaxations and the size correction", "known_error": "As it's run here, against 42 measured levels of 3d metals on a site (19 in Si or Ge), this method was 0.23 eV off on average, or 19% of the gap (89% at worst), where guessing mid-gap is 24% off. Any that it didn't find in the gap (7) count as at its edge. That missed our pass mark, since it often mistook the change from one guest to another. It gave no value for 3 more. As it's run here, 27 levels of 3d metals were 0.44 eV from measured ones on average, or 51% of their mean depth. We count that as a miss. Any that it didn't find in the gap (7) count as at its edge. It gave no value for 3 more, which may be the harder ones. The tests of the method as it's run here weren't blind: the calculation, and our rules for which values count, were refined after results on those cases had been seen, though nothing was fitted to them."}, "values": {"host_band_gap_eV": 1.32, "stable_charges": [0, -1], "transition_levels": [{"charges": "0/-1", "rests_on": "a hydrogen-like model with r²SCAN's band mass", "above_valence_band_eV": 0.08, "below_conduction_band_eV": 1.24, "kind": "shallow acceptor"}]}}}, "agreement": "The functionals r²SCAN+rVV10, HSE06 and DD-RSH-CAM agree that this defect can turn negative (an acceptor level), and that it is stable at a charge of 0 and −1. A level counts here however deep it is, and needn't dope the crystal. The one level that can be compared is (0/−1): r²SCAN+rVV10, HSE06 and DD-RSH-CAM make it shallow by the same hydrogen-like model, and differ by under 1% of the gap. These results aren't independent: the hybrids start from r²SCAN+rVV10's structures and spins, or from each other's, and try no other charge, and r²SCAN+rVV10 takes HSE06's band edges.", "formation_energy_from_the_elements_in_mid_gap": {"about": "The guest comes from its element at 0 K, and any atom that it replaces returns to its own, so no compound limits their chemical potentials. The Fermi level is in the middle of HSE06's gap, and each method has its own lowest charge there. The elements have r²SCAN's structures and magnetic orders in each method, but for weak moments and moves worth under 0.05 eV, and any change that r²SCAN found in a larger supercell is added in each. Unless it's noted otherwise, the r²SCAN and rev-vdW-DF2 values are VASP's, shifted by our DFT code's difference from it on single points in r²SCAN. The HSE06 value comes from the same code and supercells as its levels, with no dispersion forces. The rev-vdW-DF2 value comes from single points in VASP on r²SCAN's structures and spins, at each charge within 0.5 eV of the lowest in r²SCAN. HSE06's and rev-vdW-DF2's formation energies haven't been checked against measurements. HSE06's value rests on elemental Mo and V, and a hybrid is poorly suited to a metal with partly filled d bands.", "r²SCAN+rVV10": {"program": "VASP, shifted towards our DFT code", "charge": -1, "energy_eV": -0.57}, "HSE06": {"program": "our DFT code", "charge": -1, "energy_eV": -0.65, "by_charge_with_fermi_level_at_valence_band_top_eV": {"−1": 0.0}}, "rev-vdW-DF2": {"program": "VASP, shifted towards our DFT code", "charge": -1, "energy_eV": -0.54}, "agreement": {"on_the_sign": "they agree", "spread_eV": 0.11, "spread_as_percent_of_the_mean_size": 19}}, "explaining_quantities": {"about": "These are for the first supercell, and the charges that came out stable, except those whose energy is only an estimate. Each functional relaxes from the last one's structure, and stops once it's predicted to gain under 8 meV more (16 in r²SCAN, after its first step), so distances may be a few hundredths of an Å off its own minimum, or still the last one's. One k-point can split bonds that should be equal, by as much as 6% for a soft centre in a narrow gap, and so a splitting of that size doesn't show a real distortion. A guest's move off its site may be false too. Orbitals are Kohn–Sham ones at the supercell's one k-point, which misses the band edges, and count from that functional's own valence-band top with no correction for the cell's charge, so they aren't transition levels. The nearest atoms needn't all be bonded.", "host_band_edges_on_r²SCAN+rVV10's_structure_with_the_mean_potentials_aligned": {"r²SCAN+rVV10": {"valence_band_top_eV": 0.0, "conduction_band_bottom_eV": 1.03}, "HSE06": {"valence_band_top_eV": -0.29, "conduction_band_bottom_eV": 1.14}}, "host_static_permittivity_in_r²SCAN_principal_values": [5.9, 14.9, 14.9], "r²SCAN+rVV10": {"moments_and_shares": "within VASP's atomic spheres", "nearest_atoms_of_the_replaced_atom_Å": {"S": [2.4, 2.4, 2.4, 2.4, 2.4, 2.4]}, "by_charge": {"-1": {"no_atom_moved_in_this_functional": true, "nearest_atoms_Å": {"S": [2.35, 2.35, 2.35, 2.36, 2.36, 2.36]}, "guest_off_its_site_Å": 0.0, "largest_move_of_a_host_atom_Å": 0.05, "the_cell's_moment_μB": 0, "highest_filled_orbital": {"eV": -0.4, "percent_on_the_guest": 11}, "lowest_empty_orbital": {"eV": 1.19, "percent_on_the_guest": 4}}}}, "HSE06": {"moments_and_shares": "Hirshfeld's and Voronoi's, in our DFT code", "nearest_atoms_of_the_replaced_atom_Å": {"S": [2.39, 2.39, 2.39, 2.39, 2.39, 2.39]}, "by_charge": {"-1": {"no_atom_moved_in_this_functional": true, "nearest_atoms_Å": {"S": [2.34, 2.34, 2.34, 2.34, 2.35, 2.35]}, "guest_off_its_site_Å": 0.0, "largest_move_of_a_host_atom_Å": 0.05, "the_cell's_moment_μB": 0, "highest_filled_orbital": {"eV": -0.47, "percent_on_the_guest": 10}, "lowest_empty_orbital": {"eV": 1.56, "percent_on_the_guest": 5}}}}, "DD-RSH-CAM": {"moments_and_shares": "Hirshfeld's and Voronoi's, in our DFT code", "nearest_atoms_of_the_replaced_atom_Å": {"S": [2.39, 2.39, 2.39, 2.39, 2.39, 2.39]}, "by_charge": {"-1": {"nearest_atoms_Å": {"S": [2.33, 2.33, 2.33, 2.33, 2.34, 2.34]}, "guest_off_its_site_Å": 0.0, "largest_move_of_a_host_atom_Å": 0.06, "the_cell's_moment_μB": 0, "highest_filled_orbital": {"eV": -0.45, "percent_on_the_guest": 9}, "lowest_empty_orbital": {"eV": 1.57, "percent_on_the_guest": 4}}}}}, "structure": {"host": {"relaxed_in": "r²SCAN+rVV10", "relaxed_by": "our DFT code", "cell": {"a": 3.175, "c": 18.585}, "sites": [["Mo", "3a", 0, 0, 0], ["S", "3a", 0, 0, 0.2497], ["S", "3a", 0, 0, 0.417]], "starting_structure": "a measured one from the Crystallography Open Database"}, "defect_in_r²SCAN+rVV10": {"supercell_vectors_Å": [[6.351, -3.667, -6.195], [0.0, 7.333, -6.195], [6.351, 3.667, 6.195]], "the_16_nearest_atoms_from_the_guest_by_charge_Å": {"-1": [["S", -1.55, -0.9, 1.53], ["S", -1.55, -0.9, -1.53], ["S", 1.55, -0.9, 1.53], ["S", 1.55, -0.9, -1.53], ["S", 0.0, 1.79, 1.53], ["S", 0.0, 1.79, -1.53], ["Mo", -3.17, 0.0, 0.0], ["Mo", -1.59, -2.75, 0.0], ["Mo", -1.59, 2.75, 0.0], ["Mo", 1.59, -2.75, 0.0], ["Mo", 1.59, 2.75, 0.0], ["Mo", 3.18, 0.0, 0.0], ["S", 0.0, -3.66, -1.56], ["S", -3.17, 1.83, -1.56], ["S", 0.0, -3.66, 1.55], ["S", -3.17, 1.83, 1.55]]}}}, "notes": {"on all the methods": ["Charges from +1 to −1 were calculated, in a supercell of 48 atoms whose images lie 9.6 Å apart. There, at one mean-value k-point, away from Γ, VASP relaxed 24 defect structures with PBEsol, and then, with r²SCAN+rVV10, the best at each charge that the defect held. A relaxation stops, often at its first step in the second functional, once it is predicted to gain under 4 meV more in the first or 8 meV in the second (16 after its first step), and that gain is counted. One that runs out of steps may have up to 50 meV left. The size correction (after Kumagai and Oba) uses a static permittivity of 5.9 to 14.9 by axis. That correction takes the crystal as uniform, and served for the search's comparisons of sites, structures and spins in PBEsol and r²SCAN+rVV10, and for relaxation energies. For the formation energies and levels it was then replaced, in each functional and supercell, by a like correction for a Gaussian charge in a stack of dielectric slabs, one for each layer, with 0.7 Å of vacuum between them and the same overall permittivities. That includes a dipole across the nearest gap between layers, whose size was matched to the far atoms' potentials. None of the tests against measurements used the slabs. Of the structures in PBEsol, 8 began from random distortions, at charges of 0 and −1. Where PBEsol left other forms near the best there, the lowest few were relaxed in r²SCAN+rVV10 too. That stage found no clearly lower state that is counted.", "Only the nearest neighbours are listed, so longer bonds may be left out.", "Every value leaves out spin–orbit coupling, which in r²SCAN+rVV10 narrows the host's gap by 0.03 eV (3%).", "The host was relaxed with its symmetry kept. On a coarser k-mesh that both codes took, VASP's gap with the supercell's PAW files differs from our DFT code's in HSE06 by +0.014 eV (+1.0%), and in DD-RSH-CAM by +0.005 eV (+0.4%).", "DD-RSH-CAM's share of exact exchange comes from the electronic permittivity in r²SCAN, and wasn't made self-consistent. Fitted to the screening in the random-phase approximation on r²SCAN's bands, its inverse range is 1.39 Å⁻¹.", "The search can still miss a lower structure. In 91 settled defects of a random sample, twelve further random starting structures at each charge that they held lowered the least energy at some Fermi level by over 0.1 eV in 11, in r²SCAN's first supercell. The median of those falls was 0.4 eV (17% of the gap), and the largest 1.9 eV. Counting unstable charges too, 27 of 424 states fell by over 0.1 eV. This record's values include no such further random structures.", "To scale any error here, 0.1 eV is 7% of this crystal's gap in HSE06. The tests and other runs of ours that the methods' notes cite mostly used earlier builds of the programs."], "on r²SCAN+rVV10": ["Aligned by the mean electrostatic potential, HSE06's valence-band top lies 0.29 eV below r²SCAN+rVV10's, and its conduction-band bottom 0.11 eV above r²SCAN+rVV10's, whose gap is 1.03 eV with the supercell's settings. Unless it is said below, a deep level stays put while those edges move, so its depth changes by that edge's shift.", "With r²SCAN+rVV10, VASP also relaxed the states that are stable or nearly so in a larger supercell, of 96 atoms whose images lie 12.7 Å apart, and corrected them likewise. That changed their energies by +0.03 eV at −1. In that cell they and the perfect crystal were last relaxed with four k-points in place of one, which by itself changed their energies by up to 0.01 eV. The results include those changes, while the structures are the first cell's. Any other charge takes the change of the nearest one that was repeated. Counting from the valence-band top, the first cell alone gave (0/−1) shallow, about 0.083 eV from the valence-band top by a hydrogen-like model.", "The level (0/−1) is shallow: no deeper state of its hole was found by a search that began in PBEsol, and a hydrogen-like model with a calculated band mass of 0.74 free-electron masses binds it by roughly 0.083 eV.", "At a charge of −1, it has 6 S at 2.36 Å, where Mo had 6 S at 2.40 Å.", "Each layer's mean position in its plane was held, since in a supercell one defect can make whole layers slide, as it couldn't in a large crystal. Where V has a partly filled d or f shell, its levels are less sure, since r²SCAN misplaces such a shell.", "With the Fermi level at the valence-band top, the formation energy is 1.14 eV at a charge of +1. By these runs that charge is never stable, and in a larger cell the defect may not keep it.", "With the Fermi level less than 1.05 eV below the conduction-band bottom its energy is below zero, so it would form until it had pushed the Fermi level back.", "The chemical potentials rest on energies at 0 K in r²SCAN+rVV10, by our DFT code, of the elements, the host and any competing phases, each relaxed within its symmetry and searched for lower magnetic states in small cells. Those phases were picked from lists of known and predicted crystals by earlier calculations and learned potentials' estimates, so one may have been missed. Unmeasured cells that seem to be only the host with a little of the guest weren't counted."], "on HSE06": ["Our DFT code then relaxed the perfect cell and three of the defect's structures in HSE06, on the same lattice but without dispersion forces. The perfect cell's atoms moved by up to 0.02 Å, which gained 0.12 eV, and the defect's structures were given the same moves beforehand. The valence-band top and the gap of 1.30 eV are HSE06's by our DFT code for the crystal's own cell, whose atoms were relaxed likewise, but on a k-mesh and with its symmetry kept. That narrowed the gap by 0.13 eV.", "At each structure's end our DFT code searched for a lower electronic state, with the net spin free. The atoms were held in that search, so it can miss a state that is lower only once they have moved. For the states that count it found none more than 0.03 eV lower.", "With r²SCAN+rVV10, VASP also relaxed the states that are stable or nearly so in a larger supercell, of 96 atoms whose images lie 12.7 Å apart, and corrected them likewise. That changed their energies by +0.03 eV at −1. In that cell they and the perfect crystal were last relaxed with four k-points in place of one, which by itself changed their energies by up to 0.01 eV. HSE06 wasn't run in that cell, and its energies at those charges are given the same changes. Any other charge takes the change of the nearest one that was repeated.", "As the Fermi level rises through the gap, the defect's charge goes from 0 to −1. (0/−1) is shallow: no deeper state of its hole was found, and a hydrogen-like model with a calculated band mass of 0.74 free-electron masses binds it by roughly 0.083 eV. No positive state was found to be stable in the gap (though the crossing (+1/−1) lies only 0.32 eV inside the valence band).", "Counting from the valence-band top, the study from r²SCAN+rVV10's energies, in HSE06's gap of 1.43 eV on r²SCAN's structure, has (0/−1) shallow, about 0.083 eV from the valence-band top by a hydrogen-like model.", "At a charge of −1, it has 6 S at 2.34 Å, where Mo had 6 S at 2.39 Å.", "The defect's own relaxation in HSE06 gained 0.00 eV at +1, 0.00 eV at 0 and 0.00 eV at −1.", "Each layer's mean position in its plane was held, since in a supercell one defect can make whole layers slide, as it couldn't in a large crystal. Where V has a partly filled d or f shell, its levels are less sure, since its starting structures and spins come from semilocal functionals, and a hybrid too can misplace such a shell.", "A shallow level's depth isn't the hybrid's own, since the model takes the mass and permittivity that the study in r²SCAN used."], "on DD-RSH-CAM": ["Our DFT code then relaxed the perfect cell and three of the defect's structures in DD-RSH-CAM, on the same lattice but without dispersion forces. The perfect cell's atoms moved by up to 0.02 Å, which gained 0.13 eV, and the defect's structures were given the same moves beforehand. The valence-band top and the gap of 1.32 eV are DD-RSH-CAM's by our DFT code for the crystal's own cell, whose atoms were relaxed likewise, but on a k-mesh and with its symmetry kept. That narrowed the gap by 0.13 eV. DD-RSH-CAM's share of exact exchange falls from 100% at short range to 8% at long range, which is the inverse of the crystal's electronic permittivity, and is half way between at 0.3 Å. Where a band edge is made of d levels whose shell isn't full, DD-RSH-CAM's gap can be far too wide: by 1 to 3 eV in the monoxides from MnO to NiO (Liu et al., 2020, J. Phys.: Condens. Matter 32, 015502). In our tests it is 0.7 eV too wide in TiO₂, whose shell is empty, and in LiCoO₂, whose cobalt has no moment, it is 6.5 eV where HSE06 gives 4.2.", "At each structure's end our DFT code searched for a lower electronic state, with the net spin free. The atoms were held in that search, so it can miss a state that is lower only once they have moved. For the states that count it found none more than 0.03 eV lower.", "With r²SCAN+rVV10, VASP also relaxed the states that are stable or nearly so in a larger supercell, of 96 atoms whose images lie 12.7 Å apart, and corrected them likewise. That changed their energies by +0.03 eV at −1. In that cell they and the perfect crystal were last relaxed with four k-points in place of one, which by itself changed their energies by up to 0.01 eV. DD-RSH-CAM wasn't run in that cell, and its energies at those charges are given the same changes. Any other charge takes the change of the nearest one that was repeated.", "As the Fermi level rises through the gap, the defect's charge goes from 0 to −1. (0/−1) is shallow: no deeper state of its hole was found, and a hydrogen-like model with a calculated band mass of 0.74 free-electron masses binds it by roughly 0.083 eV. No positive state was found to be stable in the gap (though the crossing (+1/−1) lies only 0.26 eV inside the valence band).", "Counting from the valence-band top, the study from r²SCAN+rVV10's energies, in HSE06's gap of 1.4 eV, has (0/−1) shallow, about 0.083 eV from the valence-band top by a hydrogen-like model.", "At a charge of −1, it has 6 S at 2.33 Å, where Mo had 6 S at 2.39 Å.", "The defect's own relaxation in DD-RSH-CAM gained 0.00 eV at +1, 0.01 eV at 0 and 0.01 eV at −1.", "Each layer's mean position in its plane was held, since in a supercell one defect can make whole layers slide, as it couldn't in a large crystal. Where V has a partly filled d or f shell, its levels are less sure, since its starting structures and spins come from semilocal functionals, and a hybrid too can misplace such a shell.", "A shallow level's depth isn't the hybrid's own, since the model takes the mass and permittivity that the study in r²SCAN used."]}, "run_times": ["HSE06 single point, with a search for lower states, in our DFT code (48 atoms): 235 s on 8 vCPUs (Intel Xeon).", "HSE06 relaxation, with a search for lower states, in our DFT code, 4 runs (48 atoms): 135 to 608 s each on 8 vCPUs (AMD EPYC, Intel Xeon).", "HSE06 band edges of the host in our DFT code, 2 runs (3 atoms): 19 to 21 s each on 16 vCPUs (Intel Xeon).", "HSE06 relaxation of the host's own cell in our DFT code (3 atoms): 12 s on 8 vCPUs (AMD EPYC).", "DD-RSH-CAM single point, with a search for lower states, in our DFT code (48 atoms): 827 s on 8 vCPUs (Intel Xeon).", "DD-RSH-CAM relaxation, with a search for lower states, in our DFT code, 4 runs (48 atoms): 213 to 1,008 s each on 8 vCPUs (Intel Xeon).", "DD-RSH-CAM band edges of the host in our DFT code, 2 runs (3 atoms): 25 to 49 s each on 16 vCPUs (Intel Xeon).", "DD-RSH-CAM relaxation of the host's own cell in our DFT code (3 atoms): 15 s on 8 vCPUs (Intel Xeon).", "HSE06 single point of a reference in our DFT code, 2 runs (1 atoms): 14 to 25 s each on 8 vCPUs (AMD EPYC).", "r²SCAN+rVV10 single point, with a search for lower states, in our DFT code, 2 runs (48 atoms): 67 to 99 s each on 8 vCPUs (AMD EPYC, Intel Xeon).", "r²SCAN+rVV10 single point of a reference in our DFT code, 2 runs (1 atoms): 3 to 4 s each on 8 vCPUs (AMD EPYC)."]}